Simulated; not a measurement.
{"formula": "Zr4GeTe4", "space_group": "C2/m", "property": "plasma frequency and Fermi velocity", "method": {"name": "r²SCAN+rVV10", "program": "The DFT code and BoltzTraP2 26.3.1", "known_error": "In our tests on 28 metals, its plasma frequencies missed the measured ones by 13% in the median and were mostly too high, most of all in the magnets Fe and FeSn, at 1.7 and 2.6 times the measured."}, "notes": ["BoltzTraP2 interpolated the bands from 1909 irreducible k-points. The sums over the Fermi surface are at 300 K, without spin–orbit coupling. The plasma frequency is Drude's, unscreened. All electrons are taken to have one mean free path λ, which isn't calculated. Correlations that make electrons heavier are left out."], "values": {"plasma_frequency_eV": 2.24, "rms_fermi_velocity_1e5_m_per_s": 3.54, "resistivity_times_mean_free_path_1e-16_ohm_m2": 37.4, "lowest_plasma_frequency_eV": 1.2, "highest_plasma_frequency_eV": 3.18, "resistivity_times_mean_free_path_along_best_axis_1e-16_ohm_m2": 20.4, "resistivity_times_mean_free_path_along_worst_axis_1e-16_ohm_m2": 105}, "structure": {"cell": {"a": 13.57, "b": 4.008, "c": 9.965, "beta": 120.26}, "sites": [["Zr", "4i", 0.1811, 0, 0.2738], ["Zr", "4i", 0.4171, 0, 0.0862], ["Ge", "2a", 0, 0, 0], ["Te", "4i", 0.1928, 0, 0.7986], ["Te", "4i", 0.3981, 0, 0.5902]], "relaxed_in": "r²SCAN+rVV10", "starting_structure": "a calculated one from the Alexandria database"}, "ground_state": {"method": "r²SCAN+rVV10", "program": "dft", "energy_above_hull_meV_per_atom": 18, "magnetic_order": "none"}, "notes_on_the_results": {"notes": ["The plasma frequency is 3.18 eV along b, 1.87 at 7° from the normal to the ab plane and 1.20 at 7° from a, with a root mean square of 2.24. On their own k-mesh, these sums have 0.40 states per eV and atom at the Fermi level.", "The resistivity times λ is 20.4 × 10⁻¹⁶ Ω m² along b, 46.0 at 6° from the normal to the ab plane and 105 at 6° from a, with a harmonic mean of 37.4."]}, "run_times": {"this_property": ["r²SCAN+rVV10 single point with band energies, 8 runs (9 atoms, 200 k-points): from 15 s (bands at 88 k-points) to 30 s (bands at 955 k-points) on 16 vCPUs (AMD EPYC), summing to 2.9 min.", "BoltzTraP2, band interpolation and Boltzmann transport, 4 runs (9 atoms, 5 bands): from 2 s (88 irreducible k-points) to 19 s (1,909 irreducible k-points) on 4 vCPUs (AMD EPYC), summing to 27 s.", "Together these used 47 vCPU-minutes."]}}